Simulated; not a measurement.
{"material": "amorphous SiO₂/largely crystalline HfO₂ with an oxide layer of 50% Al and 50% Eu", "family": "dipole layers between amorphous silica and largely crystalline hafnia", "design": {"dopant": "Eu", "codopant": "Al", "share": 50}, "added_cations_1e14_per_cm2": {"Al": 3.63, "Eu": 3.63}, "method": "Learned potentials made this structure. NEP89 quenched the two films, and PET-MAD relaxed them, and then, with every mass set to 25 u, melted the middle of the stack at 5000 K, held it at 3200 K for 4.5 ps, cooled it to 1400 K in 9 ps and then to 100 K, and relaxed it. r²SCAN in VASP at 420 eV (PAW, Γ point, dipole correction) then relaxed it for up to 12 steps, towards 0.12 eV/Å. Atoms tagged 0 stayed where the potentials put them, and those tagged 2 moved as one body. A threshold shift is the vacuum step of a blank, which is the same stack with a layer of HfO₂, less this stack's. The learned potential is poor for open 4f shells, so it melted Y in place of Eu, and only the DFT relaxation tells the two apart. There Eu is trivalent, with its 4f electrons held in the core, so their levels are left out of the gap. Our DFT code has no PAW file of Eu, Gd or Yb with 4f in the core, so VASP calculated these cells. The undoped ones are our DFT code's.", "check_against_measurements": "This method missed its check: for six elements, differences between mean shifts were 0.32 V off, where 0.25 was allowed and predicting no change gives 0.44. That supports a large change's direction, and not its size. The other quantities are unchecked. Measured with Al alone, in other stacks: +40 mV for each 10¹⁴/cm² (Suarez-Segovia et al., IEEE Electron Device Letters), and +0.12 V for 0.56 nm of its oxide (Zheng et al., IEEE Transactions on Electron Devices, 2022). No measured shift was compared for Eu.", "limits": "There is no silicon channel, gate metal or fixed charge, and the layer was put at the interface by hand. The potentials have no explicit long-range electrostatics. PET-MAD's energies favour large dipoles more than r²SCAN's do, so it probably exaggerates differences between layers. The slab's free faces can set its gap. The melt's height is fixed by an assumed volume for each oxide, which the added thickness mostly repeats.", "note": "This is one small glass. Its step scatters from glass to glass by 0.6 to 1.2 V, depending on the layer, so only the mean of many is a prediction. A state's shares are of its weight inside VASP's PAW spheres, and another division would give other shares.", "zero_of_the_shifts": "The blank only adds HfO₂ to HfO₂, which should shift nothing, yet its vacuum step lies 0.26 ± 0.05 V from that of the stack with no layer, for an unknown cause. So the zero of these shifts is unsure by about that much, and those from the blank were mostly more negative than the measured ones. This layer's mean shift is negative from the blank and positive from the stack with no layer, so the calculation doesn't show which way it moves a threshold.", "threshold_shift_of_all_cells_V": {"mean": -0.202, "standard_error": 0.072, "cells": 128, "mean_from_the_stack_with_no_layer": 0.062}, "r2SCAN": {"vacuum_step_hafnia_less_silica_eV": -0.179, "slab_gap_eV": 2.544, "highest_filled_state_shares": {"O": 0.89, "Si": 0.0, "Hf": 0.02, "Eu": 0.08, "Al": 0.0}, "lowest_empty_state_shares": {"O": 0.55, "Si": 0.44, "Hf": 0.0, "Eu": 0.0, "Al": 0.0}, "threshold_shift_V": -1.203, "largest_force_left_eV_per_angstrom": 0.089, "dopants": {"Al": {"effective_coordination_number": 4.19, "oxygen_bond_angstrom": 1.792, "share_of_its_oxygens_on_Si": 0.13, "share_of_its_oxygens_on_Hf": 0.8}, "Eu": {"effective_coordination_number": 5.36, "oxygen_bond_angstrom": 2.291, "share_of_its_oxygens_on_Si": 0.58, "share_of_its_oxygens_on_Hf": 0.53}}, "Si_O_Si_bridges": 42, "oxygens_on_one_Si": 12, "O_O_bonds": 0}, "structure_from_the_learned_potentials": {"cell_angstrom": [10.5, 10.5, 29.0], "elements": "O O O O O O O O Si O Si O O O Si O Si O O Si O Si O O Si Si Si O O O Si O O O Si O Si O O O Si O O O O O O O O Si Si Si Si O Si O O O O Si O O Si O Si O Si O O O Si Si Hf O O Hf Hf O O O O Hf O O O O O Hf O Hf O O O O Hf O O Hf O Hf O Hf O O O O O O Hf O O O O Hf Hf Hf O Hf O O Hf O O O Hf O Hf O O O Hf Hf O O Hf O Hf O O O Hf O Hf O O Eu Al Al O O Al O O O Eu O Eu O O O O Eu Al O", "tags": "00101010110110110010100000011110010101010110100010100010111100111010101121212222121221211112112121121212221122221211212211212212212211211112121111111111111111111111", "positions_angstrom": [[5.346, 7.885, 5.573], [6.791, 5.822, 5.974], [6.744, 9.998, 10.236], [0.037, 2.566, 6.789], [6.928, 8.066, 16.215], [3.437, 4.273, 8.208], [8.963, 5.498, 12.852], [1.665, 0.792, 5.821], [2.96, 7.408, 13.347], [5.191, 3.638, 11.308], [1.586, 2.216, 6.583], [7.099, 4.758, 9.81], [0.497, 9.512, 10.831], [2.336, 8.826, 7.32], [7.61, 0.734, 9.632], [1.656, 3.537, 9.862], [7.77, 0.373, 6.422], [4.191, 5.452, 5.95], [7.637, 3.481, 12.139], [1.474, 7.513, 7.796], [4.655, 0.494, 11.578], [8.383, 5.905, 6.243], [7.542, 0.557, 8.018], [5.347, 9.317, 7.77], [9.937, 8.491, 6.033], [5.214, 8.133, 8.884], [2.143, 9.734, 5.958], [0.639, 4.337, 12.101], [4.373, 6.82, 12.822], [4.871, 8.401, 10.372], [10.198, 0.333, 11.41], [5.153, 6.782, 7.969], [8.458, 3.424, 8.109], [1.435, 1.936, 18.068], [2.932, 2.97, 9.023], [2.175, 7.891, 12.021], [5.375, 6.476, 6.372], [4.509, 7.057, 15.971], [8.534, 5.994, 7.868], [3.254, 8.697, 14.295], [9.028, 3.075, 6.611], [6.892, 2.112, 10.043], [9.618, 4.897, 10.127], [8.937, 9.77, 6.123], [10.416, 6.954, 11.354], [9.098, 7.178, 5.497], [3.725, 9.862, 5.518], [1.899, 6.135, 7.016], [9.085, 0.641, 10.25], [8.52, 4.809, 8.979], [5.603, 9.714, 11.379], [2.922, 4.879, 6.777], [5.168, 9.394, 6.141], [10.449, 7.977, 7.488], [7.993, 9.203, 16.648], [0.84, 8.941, 5.254], [6.135, 9.036, 12.688], [0.643, 1.657, 11.435], [9.636, 0.124, 12.891], [1.376, 3.084, 11.388], [6.382, 10.398, 5.708], [2.355, 1.893, 7.97], [1.051, 7.995, 10.886], [3.878, 2.134, 9.992], [6.727, 3.52, 10.813], [8.192, 1.866, 5.914], [4.28, 2.152, 11.682], [2.261, 3.598, 5.986], [1.643, 7.478, 9.417], [8.988, 4.465, 5.759], [10.019, 5.417, 11.637], [7.778, 4.506, 13.422], [3.962, 2.413, 23.32], [4.766, 2.324, 13.318], [2.673, 4.166, 23.69], [5.586, 0.738, 18.246], [1.297, 4.165, 22.221], [0.174, 9.415, 21.924], [7.954, 5.908, 21.73], [7.949, 9.41, 21.729], [1.924, 3.717, 16.0], [3.959, 9.413, 23.321], [9.554, 5.877, 18.139], [5.428, 5.914, 21.923], [5.113, 7.663, 23.742], [6.792, 4.181, 20.118], [2.701, 9.413, 21.738], [5.288, 7.419, 17.704], [1.429, 9.594, 18.14], [0.344, 7.459, 18.215], [6.62, 5.854, 18.144], [7.919, 7.662, 23.682], [6.845, 0.682, 20.048], [1.446, 5.502, 18.122], [1.296, 7.666, 22.222], [6.855, 7.787, 19.972], [2.668, 0.663, 23.692], [5.498, 4.136, 18.566], [5.975, 1.184, 16.287], [3.964, 5.913, 23.318], [1.572, 7.575, 19.94], [6.548, 4.165, 22.216], [4.043, 4.102, 19.981], [10.359, 7.666, 23.746], [5.115, 4.164, 23.743], [2.671, 7.666, 23.694], [2.407, 6.096, 14.179], [1.455, 4.006, 20.034], [9.207, 9.413, 23.313], [2.704, 5.917, 21.737], [0.177, 2.416, 21.924], [5.423, 9.416, 21.926], [4.357, 4.37, 15.385], [9.209, 2.414, 23.314], [2.789, 5.52, 16.15], [2.244, 9.318, 15.905], [5.11, 0.665, 23.745], [2.865, 2.361, 19.587], [7.917, 0.666, 23.678], [10.358, 0.664, 23.742], [3.041, 9.332, 19.522], [9.418, 7.754, 19.862], [7.92, 4.167, 23.691], [4.051, 7.538, 19.465], [6.54, 0.665, 22.213], [7.951, 2.422, 21.73], [8.209, 9.365, 19.658], [0.18, 5.916, 21.929], [10.362, 4.163, 23.744], [9.542, 3.028, 17.959], [1.294, 0.665, 22.22], [9.209, 5.912, 23.316], [9.421, 0.615, 19.331], [9.295, 4.293, 20.078], [6.543, 7.665, 22.212], [4.046, 0.624, 19.707], [2.843, 5.798, 19.61], [7.184, 9.898, 17.92], [6.474, 5.464, 13.593], [2.702, 2.411, 21.739], [8.129, 6.044, 19.607], [5.425, 2.416, 21.925], [8.336, 2.534, 19.623], [4.064, 5.557, 17.914], [9.287, 8.688, 17.493], [4.291, 2.173, 15.427], [0.584, 0.558, 18.779], [0.029, 4.377, 18.73], [6.923, 2.581, 18.161], [1.816, 7.463, 16.708], [9.918, 0.091, 14.607], [4.406, 9.441, 17.822], [2.808, 2.933, 12.158], [10.293, 1.58, 15.535], [4.338, 4.651, 13.257], [8.39, 10.299, 15.525], [8.194, 2.197, 16.222], [1.594, 0.644, 20.194], [4.297, 2.492, 17.988], [2.534, 0.876, 15.84], [0.569, 9.398, 15.058], [5.908, 7.553, 14.231], [1.296, 2.127, 16.276], [8.035, 3.659, 14.748]]}, "structure_after_r2SCAN": {"cell_angstrom": [10.5, 10.5, 29.0], "elements": "O O O O O O O O Si O Si O O O Si O Si O O Si O Si O O Si Si Si O O O Si O O O Si O Si O O O Si O O O O O O O O Si Si Si Si O Si O O O O Si O O Si O Si O Si O O O Si Si Hf O O Hf Hf O O O O Hf O O O O O Hf O Hf O O O O Hf O O Hf O Hf O Hf O O O O O O Hf O O O O Hf Hf Hf O Hf O O Hf O O O Hf O Hf O O O Hf Hf O O Hf O Hf O O O Hf O Hf O O Eu Al Al O O Al O O O Eu O Eu O O O O Eu Al O", "tags": "00101010110110110010100000011110010101010110100010100010111100111010101121212222121221211112112121121212221122221211212211212212212211211112121111111111111111111111", "positions_angstrom": [[5.346, 7.885, 5.573], [6.791, 5.822, 5.974], [6.745, 9.89, 10.159], [0.037, 2.566, 6.789], [7.102, 7.682, 16.18], [3.437, 4.273, 8.208], [9.038, 5.438, 12.837], [1.665, 0.792, 5.821], [3.135, 7.221, 13.231], [5.241, 3.529, 11.227], [1.586, 2.216, 6.583], [7.114, 4.71, 9.812], [0.666, 9.45, 10.738], [2.336, 8.826, 7.32], [7.65, 0.631, 9.622], [1.675, 3.52, 9.881], [7.77, 0.373, 6.422], [4.191, 5.452, 5.95], [7.721, 3.412, 12.097], [1.474, 7.513, 7.796], [4.587, 0.363, 11.414], [8.383, 5.905, 6.243], [7.542, 0.557, 8.018], [5.347, 9.317, 7.77], [9.937, 8.491, 6.033], [5.214, 8.133, 8.884], [2.143, 9.734, 5.958], [0.667, 4.248, 12.096], [4.528, 6.671, 12.63], [4.848, 8.347, 10.372], [10.284, 0.211, 11.314], [5.153, 6.782, 7.969], [8.458, 3.424, 8.109], [1.623, 1.605, 17.902], [2.932, 2.97, 9.023], [2.297, 7.788, 11.979], [5.375, 6.476, 6.372], [4.637, 6.757, 15.868], [8.534, 5.994, 7.868], [3.519, 8.468, 14.212], [9.028, 3.075, 6.611], [6.986, 2.015, 10.067], [9.645, 4.902, 10.104], [8.937, 9.77, 6.123], [10.514, 6.901, 11.37], [9.098, 7.178, 5.497], [3.725, 9.862, 5.518], [1.899, 6.135, 7.016], [9.142, 0.452, 10.172], [8.52, 4.809, 8.979], [5.602, 9.634, 11.321], [2.922, 4.879, 6.777], [5.168, 9.394, 6.141], [10.449, 7.977, 7.488], [8.202, 8.821, 16.5], [0.84, 8.941, 5.254], [6.208, 9.058, 12.64], [0.643, 1.589, 11.366], [9.734, -0.095, 12.773], [1.41, 2.997, 11.391], [6.382, 10.398, 5.708], [2.355, 1.893, 7.97], [1.156, 7.919, 10.868], [3.905, 2.097, 9.918], [6.787, 3.438, 10.792], [8.192, 1.866, 5.914], [4.318, 2.024, 11.58], [2.261, 3.598, 5.986], [1.7, 7.4, 9.393], [8.988, 4.465, 5.759], [10.088, 5.368, 11.622], [7.896, 4.401, 13.405], [4.177, 2.028, 23.1], [4.902, 2.114, 13.158], [2.888, 3.781, 23.47], [5.793, 0.362, 18.076], [1.512, 3.78, 22.0], [0.39, 9.03, 21.704], [8.169, 5.523, 21.509], [8.164, 9.025, 21.509], [2.021, 3.399, 15.802], [4.174, 9.028, 23.101], [9.757, 5.488, 17.963], [5.643, 5.529, 21.702], [5.328, 7.278, 23.521], [6.996, 3.79, 19.91], [2.916, 9.028, 21.517], [5.479, 7.03, 17.585], [1.649, 9.253, 17.937], [0.524, 7.066, 18.053], [6.803, 5.455, 17.982], [8.134, 7.277, 23.462], [7.05, 0.3, 19.857], [1.645, 5.128, 17.932], [1.511, 7.281, 22.002], [7.058, 7.427, 19.721], [2.883, 0.278, 23.472], [5.68, 3.76, 18.378], [6.129, 0.779, 16.103], [4.18, 5.528, 23.098], [1.77, 7.2, 19.74], [6.763, 3.78, 21.995], [4.241, 3.728, 19.788], [10.574, 7.281, 23.525], [5.33, 3.779, 23.522], [2.886, 7.281, 23.473], [2.605, 5.888, 14.058], [1.66, 3.639, 19.83], [9.422, 9.028, 23.093], [2.92, 5.532, 21.516], [0.392, 2.03, 21.704], [5.638, 9.03, 21.705], [4.489, 4.052, 15.351], [9.424, 2.029, 23.094], [2.917, 5.205, 16.046], [2.378, 8.986, 15.781], [5.326, 0.28, 23.524], [3.078, 1.991, 19.396], [8.132, 0.281, 23.458], [10.573, 0.279, 23.522], [3.257, 8.981, 19.345], [9.608, 7.369, 19.665], [8.135, 3.782, 23.471], [4.233, 7.167, 19.303], [6.756, 0.28, 21.992], [8.166, 2.037, 21.51], [8.425, 8.995, 19.468], [0.395, 5.531, 21.709], [10.577, 3.778, 23.524], [9.73, 2.635, 17.761], [1.509, 0.28, 22.0], [9.424, 5.527, 23.096], [9.64, 0.24, 19.173], [9.492, 3.902, 19.875], [6.758, 7.28, 21.992], [4.255, 0.267, 19.524], [3.041, 5.428, 19.427], [7.468, 9.634, 17.728], [6.588, 5.334, 13.598], [2.918, 2.026, 21.518], [8.326, 5.65, 19.402], [5.64, 2.03, 21.704], [8.528, 2.155, 19.418], [4.245, 5.198, 17.758], [9.516, 8.318, 17.309], [4.403, 1.818, 15.275], [0.789, 0.204, 18.59], [0.23, 3.982, 18.537], [7.095, 2.202, 17.979], [1.951, 7.116, 16.538], [10.094, -0.308, 14.448], [4.652, 9.072, 17.696], [2.851, 2.778, 12.12], [10.442, 1.17, 15.384], [4.475, 4.499, 13.213], [8.558, 9.816, 15.284], [8.322, 1.835, 16.008], [1.82, 0.255, 19.986], [4.49, 2.112, 17.815], [2.615, 0.522, 15.693], [0.773, 8.998, 14.808], [6.013, 7.487, 14.153], [1.41, 1.81, 16.121], [8.218, 3.502, 14.68]]}, "run_times": ["melt and quench of 2 cells with the learned potential PET-MAD, 64 runs (164 atoms): 2,429 to 6,359 s each on 4 vCPUs (AMD EPYC, Intel Xeon).", "r²SCAN relaxation in VASP, 128 runs (164 atoms): 1,006 to 4,947 s each on 16 vCPUs (AMD EPYC, Intel Xeon).", "HSE06 single point in VASP, 4 runs (164 atoms): 1,212 to 1,855 s each on 16 vCPUs (AMD EPYC)."]}